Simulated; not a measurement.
{"formula": "LaPS4", "space_group": "I4_1/acd", "property": "orbital make-up of the electronic states", "method": {"name": "r²SCAN+rVV10, with Löwdin's projections of the states", "program": "our DFT code", "known_error": "In our tests on 61 crystals, our DFT code and VASP agreed within 0.05 eV on a centre and 1 point on a share nine times in ten, but another choice of orbitals often changes a share by 10 to 60% of itself, and typically moves a centre by 0.1 eV, or by 0.3 for an early metal's d and 0.7 for a metal's p."}, "notes": ["Our DFT code projects the states on free atoms' orbitals, made orthogonal by Löwdin's method, and our own script averages over energy, so counts and shares are approximate.", "A shell's centre is the mean energy of the middle 80% of its filled states, over all its element's atoms, and its marks are the means around their 10% and 90% points. Its count includes its share of the bonds, so a formally empty shell has one too.", "Energies are from the valence-band top, and states are counted down to −12 eV, or −17 for La 5d, P 3p and S 3p. A shell may have gaps between its marks, so its centre is a mean and needn't be a level. Weight in a distant band can pull a mark far out, and the centre too.", "The shares of the highest filled and the lowest empty state are means over any states that are degenerate with them. Those within 0.3 eV can differ, since a flatter band nearby can outweigh that state.", "The rest of the states lies in shells that aren't named, such as most elements' outer s, or in no orbital, as between the atoms. Most metals' empty p shells aren't projected on, so their neighbours' counts and shares take in part of that weight.", "The d shell of La is wide enough to take in part of the neighbours' states, so its weight in the filled states can be too high.", "The f shell of La is empty in the free atom, so its count is mixed in from other states, and its weight in the filled states depends much on the projection.", "r²SCAN puts the empty f levels of La too low, so their share of the lowest empty states can be too high.", "The remaining notes are on the crystal's structure and ground state.", "The gap in r²SCAN+rVV10 is typically 20 to 30% too narrow, by our tests."], "caution": "The crystal's structure or ground state is in some doubt; see the notes after the results.", "values": {"filled_shells": {"La 5d": {"electrons_per_atom": 1.7, "centre_eV": null, "lower_mark_eV": null, "upper_mark_eV": -0.7}, "La 4f": {"electrons_per_atom": 0.2, "centre_eV": -1.04, "lower_mark_eV": -3.4, "upper_mark_eV": -0.2}, "P 3p": {"electrons_per_atom": 2.8, "centre_eV": null, "lower_mark_eV": null, "upper_mark_eV": -4.0}, "S 3p": {"electrons_per_atom": 4.6, "centre_eV": -2.0, "lower_mark_eV": -5.5, "upper_mark_eV": -0.4}}, "shares_within_0.3_eV_of_the_valence_band_top_percent": {"S 3p": 92, "La 5d": 4, "La 4f": 2, "the rest": 2}, "shares_within_0.3_eV_of_the_conduction_band_bottom_percent": {"La 5d": 33, "S 3p": 22, "La 4f": 18, "P 3p": 2, "the rest": 25}, "shares_of_the_highest_filled_state_percent": {"S 3p": 92, "La 5d": 4, "La 4f": 2, "the rest": 2}, "shares_of_the_lowest_empty_state_percent": {"La 5d": 41, "S 3p": 21, "La 4f": 11, "P 3p": 1, "the rest": 26}}, "structure": {"origin_choice": 2, "cell": {"a": 11.003, "c": 19.516}, "sites": [["La", "8a", 0, 0.25, 0.375], ["La", "8b", 0, 0.25, 0.125], ["P", "16e", 0.0363, 0, 0.25], ["S", "32g", 0.0703, 0.0017, 0.8356], ["S", "32g", 0.095, 0.112, 0.0018]], "relaxed_in": "r²SCAN+rVV10", "starting_structure": "a calculated one from the Materials Project"}, "ground_state": {"method": "r²SCAN+rVV10", "program": "our DFT code", "energy_above_hull_meV_per_atom": 0, "magnetic_order": "none"}, "notes_on_the_results": {"notes": ["Part of La 5d lies far down, among the s bands, which pull its lower mark down to −11.5 eV, and can pull its centre too, which comes out at −3.06 eV, so neither is given as a value.", "Part of P 3p lies far down, among the s bands, which pull its lower mark down to −12.4 eV, and can pull its centre too, which comes out at −7.34 eV, so neither is given as a value.", "The remaining notes are on the crystal's structure and ground state.", "Learned potentials relaxed some other structures of this formula and put them higher, and DFT didn't calculate them, so one may still be lower."]}, "run_times": {"this_property": ["Our DFT code, r²SCAN+rVV10 single point with density of states (48 atoms, 3×3×3 k-mesh, 6×6×6 k-mesh for the density of states): 93 s on 16 vCPUs (AMD EPYC)."]}}